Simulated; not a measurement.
{"formula": "Sr8Bi5Sb", "space_group": "I-4", "property": "plasma frequency and Fermi velocity", "method": {"name": "r²SCAN+rVV10", "program": "The DFT code and BoltzTraP2 26.3.1", "known_error": "In our tests on 28 metals, its plasma frequencies missed the measured ones by 13% in the median and were mostly too high, most of all in the magnets Fe and FeSn, at 1.7 and 2.6 times the measured."}, "notes": ["BoltzTraP2 interpolated the bands from 168 irreducible k-points. The sums over the Fermi surface are at 300 K, without spin–orbit coupling. The plasma frequency is Drude's, unscreened. All electrons are taken to have one mean free path λ, which isn't calculated. Correlations that make electrons heavier are left out."], "caution": "The crystal's structure or ground state is in some doubt; see the notes after the results.", "values": {"plasma_frequency_eV": 1.72, "rms_fermi_velocity_1e5_m_per_s": 2.21, "resistivity_times_mean_free_path_1e-16_ohm_m2": 41.6, "lowest_plasma_frequency_eV": 1.7, "highest_plasma_frequency_eV": 1.73, "resistivity_times_mean_free_path_along_best_axis_1e-16_ohm_m2": 40.9, "resistivity_times_mean_free_path_along_worst_axis_1e-16_ohm_m2": 43.0}, "structure": {"cell": {"a": 10.072, "c": 10.086}, "sites": [["Sr", "8g", 0.0723, 0.1803, 0.3023], ["Sr", "8g", 0.0728, 0.3248, 0.9511], ["Bi", "2a", 0, 0, 0], ["Bi", "8g", 0.1238, 0.2504, 0.6268], ["Sb", "2c", 0, 0.5, 0.25]], "relaxed_in": "r²SCAN+rVV10", "starting_structure": "a calculated one from the Alexandria database"}, "ground_state": {"method": "r²SCAN+rVV10", "program": "dft", "energy_above_hull_meV_per_atom": 23, "magnetic_order": "none"}, "notes_on_the_results": {"notes": ["The plasma frequency is 1.73 eV in the ab plane and 1.70 along c, with a root mean square of 1.72. On their own k-mesh, these sums have 0.84 states per eV and atom at the Fermi level.", "The resistivity times λ is 40.9 × 10⁻¹⁶ Ω m² in the ab plane and 43.0 along c, with a harmonic mean of 41.6.", "The remaining notes are on the crystal's structure and ground state.", "The ground state's Fermi level lies about 0.6 eV below a gap of about 1.5 eV, with 2 holes between them for every 14 atoms.", "Spin–orbit coupling takes the ground state's density of states at the Fermi level from 0.79 to 0.37 per eV per atom. So large a change may come from a sharp peak, and is then unreliable."]}, "run_times": {"this_property": ["r²SCAN+rVV10 single point with band energies, 5 runs (14 atoms, 96 k-points): from 10 s (bands at 32 k-points) to 70 s (bands at 320 k-points) on 16 vCPUs (AMD EPYC), summing to 3.7 min.", "BoltzTraP2, band interpolation and Boltzmann transport, 3 runs (14 atoms): from 2 s (6 bands, 32 irreducible k-points) to 3 s (7 bands, 168 irreducible k-points) on 4 vCPUs (AMD EPYC), summing to 7 s.", "Together these used 60 vCPU-minutes."]}}